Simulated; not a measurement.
{"formula": "C24H26N4O6S2", "space_group": "P-1", "property": "effective masses", "method": {"name": "r²SCAN+rVV10 without spin–orbit coupling or phonons, as the bare bands' conductivity masses, averaged over each edge's carriers at 300 K", "program": "The DFT code and BoltzTraP2 26.3.1", "known_error": "We have no test on crystals of molecules or on bands as narrow as its electrons', whose masses depend strongly on the functional, and whose real carriers often hop as small polarons."}, "notes": ["A carrier's mass is the harmonic mean over directions.", "The distance to the next band is the least at one k-point, among the states within 0.1 eV of the edge.", "A density-of-states mass gives the effective density of states at 300 K, and can lie under the conductivity mass where a band isn't parabolic.", "Values are capped at 50 mₑ. A heavier mass is only rough, and the interpolation's noise can make it far too light.", "Coordinates of k are in the reciprocal axes of the conventional cell.", "The remaining notes are on the crystal's structure and ground state.", "In a crystal of molecules, the gap in r²SCAN+rVV10 was typically 35 to 45% narrower than by G₀W₀ in our tests."], "structure": {"cell": {"a": 6.658, "b": 7.345, "c": 12.322, "alpha": 96.37, "beta": 103.19, "gamma": 98.48}, "sites": [["C", "2i", 0.013, 0.4194, 0.028], ["C", "2i", 0.0954, 0.106, 0.132], ["C", "2i", 0.0896, 0.8216, 0.8668], ["C", "2i", 0.1285, 0.6682, 0.9172], ["C", "2i", 0.1642, 0.1642, 0.4551], ["C", "2i", 0.2115, 0.4684, 0.3804], ["C", "2i", 0.2313, 0.1978, 0.0759], ["C", "2i", 0.284, 0.3044, 0.403], ["C", "2i", 0.3165, 0.5966, 0.3286], ["C", "2i", 0.4271, 0.6014, 0.6798], ["C", "2i", 0.4676, 0.2728, 0.3733], ["C", "2i", 0.4965, 0.5608, 0.2976], ["H", "2i", 0.0352, 0.8844, 0.2144], ["H", "2i", 0.0248, 0.0855, 0.3929], ["H", "2i", 0.0708, 0.498, 0.4039], ["H", "2i", 0.1107, 0.2307, 0.5244], ["H", "2i", 0.2008, 0.8892, 0.8251], ["H", "2i", 0.2863, 0.9253, 0.1905], ["H", "2i", 0.2591, 0.7243, 0.3141], ["H", "2i", 0.27, 0.6146, 0.9139], ["H", "2i", 0.2593, 0.0641, 0.4878], ["H", "2i", 0.2913, 0.3932, -0.0174], ["H", "2i", 0.2845, 0.6273, 0.7023], ["H", "2i", 0.3746, 0.1523, 0.0666], ["H", "2i", 0.4724, 0.8534, 0.6098], ["O", "2i", 0.1532, 0.2869, 0.7405], ["O", "2i", 0.4625, 0.3669, 0.8976], ["O", "2i", 0.4343, 0.1036, 0.7536], ["N", "2i", 0.139, 0.9553, 0.1781], ["N", "2i", 0.1854, 0.3441, 0.027], ["S", "2i", 0.3778, 0.2862, 0.7775]], "relaxed_in": "r²SCAN+rVV10", "starting_structure": "a measured one from the Crystallography Open Database"}, "values": {"electron_mass_mₑ": 19, "electron_masses_by_direction_mₑ": {"along b": 6.3, "at 27° from the normal to the bc plane": "over 50", "at 2° from [10−1]": "over 50"}, "electron_density_of_states_mass_mₑ": 14, "effective_density_of_conduction_states_at_300_K_per_cm3": 1.3e+21, "conduction_bottom_at": "Γ", "distance_to_the_next_conduction_band_eV": 0.14, "hole_mass_mₑ": 2.2, "hole_masses_by_direction_mₑ": {"along b": 0.74, "at 6° from the normal to the bc plane": "over 50", "at 8° from the normal to the ab plane": "over 50"}, "hole_density_of_states_mass_mₑ": 6.5, "effective_density_of_valence_states_at_300_K_per_cm3": 4.1e+20, "valence_top_at": "zone-boundary point k = (0, 0.5, 0)", "distance_to_the_next_valence_band_eV": 0.86}, "ground_state": {"method": "r²SCAN+rVV10", "program": "dft", "energy_above_hull_meV_per_atom": 179, "magnetic_order": "none"}, "notes_on_the_results": {"notes": ["Electrons, whose edge lies at Γ: 6.31 mₑ along b, 500 at 27° from the normal to the bc plane and 910 at 2° from [10−1], with a harmonic mean of 18.6. Their density-of-states mass, with all bands and valleys, is 14.2 mₑ. At the edge's own wavevector, the next band lies 0.72 eV higher. Among the states within 0.1 eV of the edge, that vertical distance falls to about 0.14 eV.", "Holes, whose edge lies at the zone-boundary point k = (0, 0.5, 0): 0.74 mₑ along b, 440 at 6° from the normal to the bc plane and 1000 at 8° from the normal to the ab plane, with a harmonic mean of 2.20. Their density-of-states mass, with all bands and valleys, is 6.47 mₑ. At the edge's own wavevector, the next band lies 0.99 eV lower. Among the states within 0.1 eV of the edge, that vertical distance falls to about 0.86 eV.", "The remaining notes are on the crystal's structure and ground state.", "Its volume ends 7% smaller than in the measured structure from which it began. The calculation leaves out thermal and zero-point expansion."]}, "run_times": {"this_property": ["r²SCAN+rVV10 single point with band energies, 6 runs (62 atoms, 18 k-points): from 8 s (bands at 1 k-point) to 82 s (bands at 320 k-points) on 16 vCPUs, summing to 3.1 min.", "BoltzTraP2, band interpolation and Boltzmann transport (62 atoms, 3 bands, 550 irreducible k-points): 4 s on 4 vCPUs (AMD EPYC).", "Together these used 50 vCPU-minutes."]}}